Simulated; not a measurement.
{"formula": "Hf3Pd2PtGa3", "space_group": "P-6", "property": "Bader charges", "method": {"name": "r²SCAN, with Bader's analysis of the density", "program": "our DFT code", "known_error": "In our tests on over 100 crystals, our DFT code's and VASP's mean charges of an element differed by 0.01 e in the median, and by about 0.3 e at most, in perchlorates, where our DFT code's match a calculation with all the electrons."}, "notes": ["Sites are numbered by element in the order of the structure's list, and are given only where an element's atoms differ by 0.05 e or more.", "A Bader charge is not an oxidation state: in a salt it's usually smaller, and in an alloy it also counts how the atoms share the space.", "Our own script averages the atoms' charges, and gives any maximum of the density on a bond between two like atoms of a non-metal or metalloid to those atoms.", "Electrons between the atoms, as in an electride, count as an atom's unless the density has a maximum there.", "The values leave out spin–orbit coupling."], "structure": {"cell": {"a": 7.145, "c": 6.956}, "sites": [["Hf", "3j", 0.0223, 0.4104, 0], ["Hf", "3k", 0.4142, 0.0274, 0.5], ["Pd", "1a", 0, 0, 0], ["Pd", "1b", 0, 0, 0.5], ["Pd", "2h", "1/3", "2/3", 0.2842], ["Pt", "2i", "2/3", "1/3", 0.2158], ["Ga", "6l", 0.004, 0.7348, 0.2501]], "relaxed_in": "r²SCAN", "starting_structure": "a calculated one from the Materials Project"}, "values": {"mean_charges_e": {"Hf": 1.74, "Pd": -1.43, "Pt": -2.05, "Ga": -0.11}, "charges_of_unlike_sites_e": {"Pd1": -1.24, "Pd2": -1.23, "Pd3": -1.63}, "mean_basin_volumes_Å3": {"Hf": 13.7, "Pd": 20.6, "Pt": 23.8, "Ga": 15.9}}, "ground_state": {"method": "r²SCAN", "program": "our DFT code", "energy_above_hull_meV_per_atom": 0, "magnetic_order": "none"}, "run_times": {"this_property": ["Our DFT code, r²SCAN single point with Bader charges (18 atoms, 7×7×7 k-mesh): 26 s on 16 vCPUs (AMD EPYC)."]}}